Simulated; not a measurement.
{"material": "amorphous Si₂₅Ge₂₂Sb₂₂Te₃₁", "family": "selector and phase-change alloys", "design": {"base": "Sb", "second": "Te", "second_percent": 31, "third": "Ge", "third_percent": 22, "fourth": "Si", "fourth_percent": 25}, "nominal_atomic_percent": {"Ge": 22.0, "Sb": 22.0, "Si": 25.0, "Te": 31.0}, "method": "One cell of this glass, which learned potentials quenched from the melt and DFT then relaxed. One cell's values scatter about the glass's. The melts were cooled under a load, which was chosen to bring six trial glasses near their measured densities. So fast a quench leaves more disorder than a real glass has, and the composition may really crystallise or unmix. VASP then calculated the cells in r²SCAN+rVV10 at one k-point, without spin. A cell counts as relaxed if no force is over 0.15 eV/Å. A learned potential proposes how the ions follow a strain or a field, and directions in which it slides are pinned. That can leave one cell's modulus a fifth too high. The moduli are Voigt's averages, an upper bound. Neighbours are counted within 0.4 Å of the sum of their covalent radii but not across four-membered rings, and their means are over the atoms. The mean bond length averages each kind of bond's median. The formation energy is from the elements' crystals and molecules, whose runs had their own cutoff and k-meshes, with no correction. The electrons' responses are plain r²SCAN's. The spectrum is of independent electrons on a finer mesh, with the empty bands raised by HSE06's shift. Tauc's line is fitted where α is 100,000 to 400,000 per cm. The index is at 1550 nm, from that spectrum alone. The index leaves out the defects' absorption, below the Tauc gap or under 0.25 eV in r²SCAN. A nearly gapless cell's index can be a fifth from the others'.", "check_against_measurements": {"summary": "Against measurements on chalcogenide films and glasses, this method's mean error, and its root-mean-square error in a change, were: density 3% low and 4% (32 cases, and 1 with no value); Young's modulus 14% low and 20% (32 cases); index 7% high and 11% (18 cases); dielectric constant κ 4% high and 24% (8 cases, and 2 with no value); Tauc gap 22% low and 29% (27 cases). Over amorphous materials of all sorts, they were 1% high and 2% for 50 bond lengths, and 1% high and 13% for 53 coordination numbers. Between like materials the Tauc gap did no better than predicting no change. There were too few cases to judge dielectric constant κ. No formation energy or thermal conductivity was compared.", "properties": {"density": {"bar": "met", "least_change_taken_as_resolved": "10%"}, "Young's modulus": {"bar": "missed, with an error in a change of 20%, against a bar of 13% and 44% for predicting no change", "least_change_taken_as_resolved": "22%"}, "refractive index": {"bar": "missed, with an error in a change of 11%, against a bar of 3.5% and 22% for predicting no change", "least_change_taken_as_resolved": "13%"}, "mean bond length": {"bar": "missed, with an error in a change of 2.7% among films, against a bar of 2% and 22% for predicting no change", "least_change_taken_as_resolved": "4%"}, "mean coordination number": {"bar": "missed, with an error in a change of 13% (15% among films), against a bar of 10% and 69% for predicting no change", "least_change_taken_as_resolved": "17%"}}, "failed": {"Tauc gap, between like materials": "an error in a change of 29%, against a bar of 9% and 24% for predicting no change"}}, "atoms_in_the_cell": {"Ge": 22, "Sb": 22, "Si": 25, "Te": 31}, "density_g_per_cm3": 5.04, "youngs_modulus_gpa": 37.091, "mean_coordination": 3.08, "mean_bond_length_angstrom": 2.597, "formation_energy_ev_per_atom": 0.126, "refractive_index": 4.553, "tauc_gap_ev": 0.443, "bulk_modulus_gpa": 25.989, "shear_modulus_gpa": 14.694, "hse06_gap_between_levels_at_gamma_ev": 0.535, "failures": ["It gave no response to a field. Its gap in r²SCAN is under 0.25 eV, which is too narrow for a finite field."], "structure_from_the_learned_potential": {"cubic_cell_side_angstrom": 14.393, "positions_angstrom": {"Ge": [[7.236, 0.246, 4.702], [7.006, 3.905, 10.313], [2.082, 13.445, 11.441], [13.95, 6.272, 7.494], [11.947, 9.043, 13.43], [13.46, 3.956, 8.318], [0.629, 3.975, 10.3], [1.839, 6.468, 6.523], [4.111, 12.33, 4.365], [10.351, 5.664, 13.263], [13.919, 8.142, 0.114], [0.074, 13.4, 4.396], [9.328, 5.376, 2.5], [10.971, 1.808, 5.81], [5.229, 10.751, 12.938], [12.438, 14.173, 6.175], [7.009, 8.771, 6.888], [2.877, 4.798, 9.482], [8.715, 2.207, 4.722], [5.954, 10.665, 3.704], [6.074, 0.479, 2.541], [10.99, 11.583, 10.911]], "Sb": [[11.509, 12.186, 1.245], [9.241, 9.327, 5.41], [11.006, 2.664, 8.39], [12.885, 0.459, 8.806], [9.079, 2.744, 2.048], [13.264, 10.852, 3.287], [0.506, 1.202, 0.811], [5.722, 6.006, 4.168], [12.96, 3.278, 1.285], [7.371, 6.902, 8.83], [4.898, 8.606, 5.292], [2.314, 1.005, 8.195], [13.864, 1.054, 12.323], [11.155, 3.799, 11.534], [13.73, 3.93, 12.774], [10.028, 5.978, 8.365], [13.84, 12.339, 13.889], [6.276, 2.851, 1.307], [2.284, 10.128, 9.917], [7.829, 7.533, 2.947], [10.606, 1.015, 12.347], [7.97, 4.387, 5.996]], "Si": [[3.699, 3.202, 7.864], [6.053, 7.851, 1.115], [10.049, 5.279, 4.759], [8.586, 9.004, 12.164], [13.42, 8.072, 9.112], [13.257, 6.765, 1.953], [1.487, 1.749, 10.671], [6.947, 7.767, 13.345], [6.602, 1.014, 13.856], [0.109, 9.142, 10.925], [4.539, 0.449, 12.881], [11.041, 6.33, 1.147], [12.963, 10.711, 12.048], [13.556, 8.206, 3.814], [3.799, 14.107, 2.739], [10.428, 7.142, 6.082], [10.178, 9.899, 9.357], [12.681, 7.572, 5.893], [11.201, 7.838, 9.766], [10.869, 13.898, 10.133], [10.644, 10.599, 7.206], [10.392, 12.878, 6.597], [10.587, 7.706, 12.021], [3.208, 2.261, 12.226], [8.006, 9.202, 9.903]], "Te": [[3.162, 13.543, 0.292], [12.165, 3.839, 4.653], [4.545, 4.415, 11.523], [1.665, 8.061, 4.39], [0.558, 12.36, 9.502], [4.856, 8.179, 12.039], [8.935, 13.907, 8.467], [2.538, 10.939, 12.623], [12.172, 0.251, 2.323], [8.942, 12.655, 4.49], [7.76, 1.396, 11.626], [4.727, 13.55, 10.708], [0.869, 7.238, 12.494], [0.529, 4.973, 2.407], [10.339, 8.809, 1.16], [4.343, 6.101, 1.557], [4.739, 9.988, 1.329], [1.976, 11.943, 5.789], [6.082, 2.534, 8.151], [2.41, 3.3, 14.336], [7.746, 5.353, 13.362], [0.352, 2.386, 6.634], [9.105, 11.437, 12.752], [13.175, 9.837, 7.123], [1.974, 1.197, 3.649], [0.755, 10.27, 1.21], [7.393, 13.413, 0.782], [6.354, 10.633, 8.643], [3.387, 7.197, 8.529], [5.223, 13.92, 6.187], [3.193, 4.363, 5.616]]}}, "structure_relaxed_by_dft": {"cubic_cell_side_angstrom": 14.332, "positions_angstrom": {"Ge": [[7.183, 0.292, 4.806], [6.945, 4.033, 10.279], [2.147, 13.367, 11.303], [13.913, 6.267, 7.461], [12.088, 8.931, 13.375], [13.359, 3.994, 8.298], [0.593, 3.959, 10.225], [1.836, 6.282, 6.34], [4.234, 12.111, 4.426], [10.298, 5.673, 13.208], [14.004, 7.935, 0.123], [0.062, 12.894, 4.575], [9.213, 5.435, 2.437], [10.814, 1.865, 5.873], [5.282, 10.903, 12.889], [12.377, 14.187, 6.183], [7.017, 8.733, 6.801], [2.816, 4.869, 9.45], [8.558, 2.325, 4.799], [6.03, 10.43, 3.698], [6.003, 0.544, 2.662], [11.006, 11.503, 10.917]], "Sb": [[11.374, 12.836, 0.764], [9.215, 9.322, 5.322], [10.977, 2.631, 8.505], [12.843, 0.434, 8.83], [8.98, 2.768, 2.09], [12.859, 10.669, 3.026], [0.686, 1.05, 0.589], [5.74, 5.891, 4.048], [12.852, 2.886, 1.221], [7.361, 6.924, 8.793], [4.865, 8.426, 5.297], [2.189, 0.991, 8.098], [13.848, 1.144, 12.21], [11.028, 3.782, 11.456], [13.646, 4.105, 12.576], [9.991, 5.964, 8.335], [13.893, 12.436, 13.782], [6.163, 2.946, 1.43], [2.322, 10.094, 9.817], [7.671, 7.556, 2.776], [10.585, 1.009, 12.425], [7.697, 4.548, 5.987]], "Si": [[3.63, 3.175, 7.887], [5.831, 7.778, 0.974], [9.808, 5.381, 4.723], [8.583, 8.975, 12.14], [13.396, 8.065, 9.079], [13.237, 6.547, 1.962], [1.515, 1.759, 10.593], [6.875, 7.769, 13.231], [6.577, 1.12, 13.887], [0.175, 9.099, 10.89], [4.589, 0.418, 12.865], [11.008, 6.325, 1.157], [13.003, 10.676, 12.037], [13.506, 8.093, 3.759], [3.788, 13.905, 2.841], [10.366, 7.162, 6.05], [10.154, 9.899, 9.307], [12.622, 7.501, 5.832], [11.165, 7.836, 9.71], [10.862, 13.815, 10.197], [10.613, 10.57, 7.153], [10.371, 12.862, 6.624], [10.607, 7.702, 11.975], [3.234, 2.211, 12.17], [7.986, 9.218, 9.88]], "Te": [[3.361, 13.338, 0.354], [11.932, 3.956, 4.772], [4.451, 4.468, 11.521], [1.668, 7.794, 4.153], [0.566, 12.283, 9.357], [4.972, 8.385, 11.719], [8.906, 13.809, 8.538], [2.558, 10.935, 12.533], [11.937, 0.523, 2.687], [8.985, 12.739, 4.465], [7.816, 1.506, 11.694], [4.9, 13.366, 10.765], [1.153, 7.273, 12.439], [0.391, 4.608, 2.56], [10.565, 8.898, 1.207], [3.962, 6.199, 1.13], [4.701, 10.006, 1.343], [2.083, 11.592, 5.824], [5.985, 2.43, 8.295], [2.422, 3.22, 0.01], [7.672, 5.358, 13.209], [0.257, 2.446, 6.579], [9.09, 11.392, 12.755], [13.126, 9.782, 7.034], [1.716, 0.722, 3.758], [0.715, 10.144, 1.34], [7.389, 13.465, 0.888], [6.391, 10.645, 8.501], [3.426, 7.159, 8.268], [5.166, 13.849, 6.245], [3.295, 4.161, 5.568]]}}, "run_times": ["melt and quench on a learned NEP in LAMMPS, and an anneal on PET-MAD-S 1.6, 6 runs (100 atoms): 1,041 to 1,417 s each on 4 vCPUs (AMD EPYC).", "r²SCAN+rVV10 relaxation in VASP, 6 runs (100 atoms): 359 to 898 s each on 16 vCPUs (AMD EPYC, Intel Xeon).", "r²SCAN response to a field in VASP, 3 runs (100 atoms): 1,394 to 3,798 s each on 16 vCPUs (AMD EPYC, Intel Xeon).", "r²SCAN+rVV10 force constants in VASP, 3 runs (100 atoms): 396 to 536 s each on 16 vCPUs (AMD EPYC, Intel Xeon).", "r²SCAN+rVV10 elastic constants in VASP, 6 runs (100 atoms): 642 to 1,147 s each on 16 vCPUs (AMD EPYC, Intel Xeon).", "HSE06 levels in VASP, 4 runs (100 atoms): 134 to 180 s each on 16 vCPUs (AMD EPYC, Intel Xeon).", "r²SCAN optical spectrum in VASP, 4 runs (100 atoms): 321 to 669 s each on 16 vCPUs (AMD EPYC, Intel Xeon).", "r²SCAN response to a field in VASP, with no result: 85 s on 16 vCPUs (Intel Xeon)."]}